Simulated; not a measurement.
{"formula": "NaW6CCl18", "space_group": "P1", "property": "electric field gradients and quadrupole couplings", "method": {"name": "r²SCAN+U+rVV10 (U = 3 eV on W)", "program": "dft", "known_error": "In our tests on 74 crystals, none a known magnet or with a U, 83 quadrupole couplings lay typically 10% from the measured ones, but small ones can be far off, and in four salts with nearly degenerate d orbitals Fe's Mössbauer splittings were mostly 1.6 to 3 times too large."}, "notes": ["The gradients are for atoms at rest. Vzz is the tensor's principal value of largest size. A coupling is the size of eQVzz/h, for the isotope's tabulated quadrupole moment Q (Stone, IAEA, INDC(NDS)-0833, 2021). A site's number counts its element's sites in the structure's order.", "Spin–orbit coupling is left out, which can move the gradients at and beside W. In our tests it moved some heavy elements' by next to nothing, and Bi's in Bi₂Se₃ by over half.", "The gradients are those of the magnetic state, whose order, uneven filling of the orbitals or slight distortion can give a site a gradient or an asymmetry that the structure's symmetry forbids. Where it makes a site's atoms differ, the largest is given. An NQR line leaves out the hyperfine field of that order, which would split it.", "The remaining notes are on the crystal's structure and ground state.", "The magnetic orders were compared without spin–orbit coupling, which is strong on W, and can change which is lowest.", "r²SCAN+U+rVV10 can choose the wrong magnetic order, or give one to a crystal that really has none.", "With a U, an order of the d orbitals can distort a crystal far more than it really does."], "caution": "Some of these results are doubtful; see the notes after them.", "values": {"sites": {"Na1": {"Vzz_1e21_V_per_m2": -0.26, "asymmetry": 0.08, "isotope": "23Na", "quadrupole_coupling_size_MHz": 0.651, "highest_NQR_line_MHz": 0.326}, "Na2": {"Vzz_1e21_V_per_m2": -0.3, "asymmetry": 0.83, "isotope": "23Na", "quadrupole_coupling_size_MHz": 0.742, "highest_NQR_line_MHz": 0.411}, "W1": {"Vzz_1e21_V_per_m2": 13.7, "asymmetry": 0.63}, "W2": {"Vzz_1e21_V_per_m2": 9.96, "asymmetry": 0.91}, "W3": {"Vzz_1e21_V_per_m2": 13.5, "asymmetry": 0.73}, "W4": {"Vzz_1e21_V_per_m2": -9.99, "asymmetry": 0.81}, "W5": {"Vzz_1e21_V_per_m2": 9.8, "asymmetry": 0.9}, "W6": {"Vzz_1e21_V_per_m2": 14.3, "asymmetry": 0.61}, "W7": {"Vzz_1e21_V_per_m2": -16.3, "asymmetry": 0.92}, "W8": {"Vzz_1e21_V_per_m2": -15.9, "asymmetry": 0.8}, "W9": {"Vzz_1e21_V_per_m2": -16.1, "asymmetry": 0.88}, "W10": {"Vzz_1e21_V_per_m2": -15.9, "asymmetry": 0.87}, "W11": {"Vzz_1e21_V_per_m2": 13.4, "asymmetry": 0.8}, "W12": {"Vzz_1e21_V_per_m2": -9.82, "asymmetry": 0.8}, "C1": {"Vzz_1e21_V_per_m2": -1.3, "asymmetry": 0.65}, "C2": {"Vzz_1e21_V_per_m2": -1.28, "asymmetry": 0.64}, "Cl1": {"Vzz_1e21_V_per_m2": 15.0, "asymmetry": 0.07, "Vzz_axis": "towards a neighbouring W", "isotope": "35Cl", "quadrupole_coupling_size_MHz": 29.7, "highest_NQR_line_MHz": 14.8}, "Cl2": {"Vzz_1e21_V_per_m2": 13.9, "asymmetry": 0.1, "Vzz_axis": "towards a neighbouring W", "isotope": "35Cl", "quadrupole_coupling_size_MHz": 27.5, "highest_NQR_line_MHz": 13.8}, "Cl3": {"Vzz_1e21_V_per_m2": -15.3, "asymmetry": 0.32, "Vzz_axis": "at 87° to its shortest bond (to W)", "isotope": "35Cl", "quadrupole_coupling_size_MHz": 30.2, "highest_NQR_line_MHz": 15.3}, "Cl4": {"Vzz_1e21_V_per_m2": -15.2, "asymmetry": 0.38, "Vzz_axis": "at 89° to its shortest bond (to W)", "isotope": "35Cl", "quadrupole_coupling_size_MHz": 30.0, "highest_NQR_line_MHz": 15.3}, "Cl5": {"Vzz_1e21_V_per_m2": -14.2, "asymmetry": 0.38, "Vzz_axis": "at 90° to its shortest bond (to W)", "isotope": "35Cl", "quadrupole_coupling_size_MHz": 28.0, "highest_NQR_line_MHz": 14.3}, "Cl6": {"Vzz_1e21_V_per_m2": -14.2, "asymmetry": 0.38, "Vzz_axis": "at 89° to its shortest bond (to W)", "isotope": "35Cl", "quadrupole_coupling_size_MHz": 28.1, "highest_NQR_line_MHz": 14.4}, "Cl7": {"Vzz_1e21_V_per_m2": -15.0, "asymmetry": 0.35, "Vzz_axis": "at 88° to its shortest bond (to W)", "isotope": "35Cl", "quadrupole_coupling_size_MHz": 29.7, "highest_NQR_line_MHz": 15.2}, "Cl8": {"Vzz_1e21_V_per_m2": 14.1, "asymmetry": 0.28, "Vzz_axis": "towards a neighbouring W", "isotope": "35Cl", "quadrupole_coupling_size_MHz": 27.9, "highest_NQR_line_MHz": 14.1}, "Cl9": {"Vzz_1e21_V_per_m2": 14.9, "asymmetry": 0.15, "Vzz_axis": "towards a neighbouring W", "isotope": "35Cl", "quadrupole_coupling_size_MHz": 29.5, "highest_NQR_line_MHz": 14.8}, "Cl10": {"Vzz_1e21_V_per_m2": 15.0, "asymmetry": 0.06, "Vzz_axis": "towards a neighbouring W", "isotope": "35Cl", "quadrupole_coupling_size_MHz": 29.6, "highest_NQR_line_MHz": 14.8}, "Cl11": {"Vzz_1e21_V_per_m2": -15.1, "asymmetry": 0.34, "Vzz_axis": "at 88° to its shortest bond (to W)", "isotope": "35Cl", "quadrupole_coupling_size_MHz": 29.7, "highest_NQR_line_MHz": 15.2}, "Cl12": {"Vzz_1e21_V_per_m2": 14.0, "asymmetry": 0.11, "Vzz_axis": "towards a neighbouring W", "isotope": "35Cl", "quadrupole_coupling_size_MHz": 27.6, "highest_NQR_line_MHz": 13.8}, "Cl13": {"Vzz_1e21_V_per_m2": -14.8, "asymmetry": 0.22, "Vzz_axis": "at 90° to its shortest bond (to W)", "isotope": "35Cl", "quadrupole_coupling_size_MHz": 29.3, "highest_NQR_line_MHz": 14.7}, "Cl14": {"Vzz_1e21_V_per_m2": -14.6, "asymmetry": 0.33, "Vzz_axis": "at 90° to its shortest bond (to W)", "isotope": "35Cl", "quadrupole_coupling_size_MHz": 28.9, "highest_NQR_line_MHz": 14.7}, "Cl15": {"Vzz_1e21_V_per_m2": -15.2, "asymmetry": 0.35, "Vzz_axis": "at 88° to its shortest bond (to W)", "isotope": "35Cl", "quadrupole_coupling_size_MHz": 30.1, "highest_NQR_line_MHz": 15.4}, "Cl16": {"Vzz_1e21_V_per_m2": -14.6, "asymmetry": 0.33, "Vzz_axis": "at 90° to its shortest bond (to W)", "isotope": "35Cl", "quadrupole_coupling_size_MHz": 28.9, "highest_NQR_line_MHz": 14.7}, "Cl17": {"Vzz_1e21_V_per_m2": -14.8, "asymmetry": 0.23, "Vzz_axis": "at 90° to its shortest bond (to W)", "isotope": "35Cl", "quadrupole_coupling_size_MHz": 29.2, "highest_NQR_line_MHz": 14.7}, "Cl18": {"Vzz_1e21_V_per_m2": -15.2, "asymmetry": 0.37, "Vzz_axis": "at 88° to its shortest bond (to W)", "isotope": "35Cl", "quadrupole_coupling_size_MHz": 30.0, "highest_NQR_line_MHz": 15.3}, "Cl19": {"Vzz_1e21_V_per_m2": -15.9, "asymmetry": 0.3, "Vzz_axis": "at 89° to its shortest bond (to W)", "isotope": "35Cl", "quadrupole_coupling_size_MHz": 31.4, "highest_NQR_line_MHz": 15.9}, "Cl20": {"Vzz_1e21_V_per_m2": -14.6, "asymmetry": 0.34, "Vzz_axis": "at 90° to its shortest bond (to W)", "isotope": "35Cl", "quadrupole_coupling_size_MHz": 28.8, "highest_NQR_line_MHz": 14.7}, "Cl21": {"Vzz_1e21_V_per_m2": -14.8, "asymmetry": 0.24, "Vzz_axis": "at 89° to its shortest bond (to W)", "isotope": "35Cl", "quadrupole_coupling_size_MHz": 29.2, "highest_NQR_line_MHz": 14.8}, "Cl22": {"Vzz_1e21_V_per_m2": -15.9, "asymmetry": 0.3, "Vzz_axis": "at 89° to its shortest bond (to W)", "isotope": "35Cl", "quadrupole_coupling_size_MHz": 31.5, "highest_NQR_line_MHz": 16.0}, "Cl23": {"Vzz_1e21_V_per_m2": -14.2, "asymmetry": 0.37, "Vzz_axis": "at 90° to its shortest bond (to W)", "isotope": "35Cl", "quadrupole_coupling_size_MHz": 28.0, "highest_NQR_line_MHz": 14.3}, "Cl24": {"Vzz_1e21_V_per_m2": -14.2, "asymmetry": 0.4, "Vzz_axis": "at 89° to its shortest bond (to W)", "isotope": "35Cl", "quadrupole_coupling_size_MHz": 28.1, "highest_NQR_line_MHz": 14.4}, "Cl25": {"Vzz_1e21_V_per_m2": 14.1, "asymmetry": 0.25, "Vzz_axis": "towards a neighbouring W", "isotope": "35Cl", "quadrupole_coupling_size_MHz": 27.8, "highest_NQR_line_MHz": 14.0}, "Cl26": {"Vzz_1e21_V_per_m2": -15.9, "asymmetry": 0.27, "Vzz_axis": "at 88° to its shortest bond (to W)", "isotope": "35Cl", "quadrupole_coupling_size_MHz": 31.4, "highest_NQR_line_MHz": 15.9}, "Cl27": {"Vzz_1e21_V_per_m2": 14.0, "asymmetry": 0.11, "Vzz_axis": "towards a neighbouring W", "isotope": "35Cl", "quadrupole_coupling_size_MHz": 27.7, "highest_NQR_line_MHz": 13.9}, "Cl28": {"Vzz_1e21_V_per_m2": 14.1, "asymmetry": 0.26, "Vzz_axis": "towards a neighbouring W", "isotope": "35Cl", "quadrupole_coupling_size_MHz": 27.8, "highest_NQR_line_MHz": 14.0}, "Cl29": {"Vzz_1e21_V_per_m2": 14.0, "asymmetry": 0.09, "Vzz_axis": "towards a neighbouring W", "isotope": "35Cl", "quadrupole_coupling_size_MHz": 27.7, "highest_NQR_line_MHz": 13.9}, "Cl30": {"Vzz_1e21_V_per_m2": -15.3, "asymmetry": 0.33, "Vzz_axis": "at 87° to its shortest bond (to W)", "isotope": "35Cl", "quadrupole_coupling_size_MHz": 30.1, "highest_NQR_line_MHz": 15.3}, "Cl31": {"Vzz_1e21_V_per_m2": -14.8, "asymmetry": 0.23, "Vzz_axis": "at 90° to its shortest bond (to W)", "isotope": "35Cl", "quadrupole_coupling_size_MHz": 29.3, "highest_NQR_line_MHz": 14.8}, "Cl32": {"Vzz_1e21_V_per_m2": -14.6, "asymmetry": 0.34, "Vzz_axis": "at 90° to its shortest bond (to W)", "isotope": "35Cl", "quadrupole_coupling_size_MHz": 28.8, "highest_NQR_line_MHz": 14.7}, "Cl33": {"Vzz_1e21_V_per_m2": -15.9, "asymmetry": 0.27, "Vzz_axis": "at 88° to its shortest bond (to W)", "isotope": "35Cl", "quadrupole_coupling_size_MHz": 31.4, "highest_NQR_line_MHz": 15.9}, "Cl34": {"Vzz_1e21_V_per_m2": -15.2, "asymmetry": 0.35, "Vzz_axis": "at 88° to its shortest bond (to W)", "isotope": "35Cl", "quadrupole_coupling_size_MHz": 30.0, "highest_NQR_line_MHz": 15.3}, "Cl35": {"Vzz_1e21_V_per_m2": 14.1, "asymmetry": 0.26, "Vzz_axis": "towards a neighbouring W", "isotope": "35Cl", "quadrupole_coupling_size_MHz": 27.9, "highest_NQR_line_MHz": 14.1}, "Cl36": {"Vzz_1e21_V_per_m2": 15.0, "asymmetry": 0.17, "Vzz_axis": "towards a neighbouring W", "isotope": "35Cl", "quadrupole_coupling_size_MHz": 29.6, "highest_NQR_line_MHz": 14.8}}}, "structure": {"cell": {"a": 9.098, "b": 9.11, "c": 17.438, "alpha": 89.58, "beta": 89.14, "gamma": 60.15}, "sites": [["Na", "1a", 0, 0, 0], ["Na", "1a", 0.0039, 0.9919, 0.5001], ["W", "1a", 0.1602, 0.2991, 0.8311], ["W", "1a", 0.1642, 0.2909, 0.6645], ["W", "1a", 0.2971, 0.5319, 0.6662], ["W", "1a", 0.2984, 0.5369, 0.833], ["W", "1a", 0.4591, 0.8336, 0.1638], ["W", "1a", 0.4617, 0.8353, 0.3305], ["W", "1a", 0.5377, 0.152, 0.6658], ["W", "1a", 0.5401, 0.1655, 0.8317], ["W", "1a", 0.6928, 0.4606, 0.1663], ["W", "1a", 0.7074, 0.4559, 0.3323], ["W", "1a", 0.8328, 0.7015, 0.1661], ["W", "1a", 0.8375, 0.6977, 0.3327], ["C", "1a", 0.3417, 0.3224, 0.7487], ["C", "1a", 0.6668, 0.6554, 0.2486], ["Cl", "1a", 0.039, 0.7377, 0.4034], ["Cl", "1a", 0.0385, 0.7387, 0.095], ["Cl", "1a", 0.071, 0.7347, 0.7491], ["Cl", "1a", 0.0729, 0.5124, 0.2473], ["Cl", "1a", 0.0944, 0.5268, 0.9207], ["Cl", "1a", 0.1029, 0.5208, 0.5762], ["Cl", "1a", 0.1885, 0.0667, 0.7503], ["Cl", "1a", 0.2198, 0.0408, 0.4013], ["Cl", "1a", 0.2208, 0.04, 0.0922], ["Cl", "1a", 0.2589, 0.7787, 0.904], ["Cl", "1a", 0.2585, 0.8075, 0.2495], ["Cl", "1a", 0.2627, 0.7723, 0.5948], ["Cl", "1a", 0.3712, 0.1026, 0.9188], ["Cl", "1a", 0.3762, 0.0885, 0.5773], ["Cl", "1a", 0.4103, 0.0709, 0.2467], ["Cl", "1a", 0.469, 0.6226, 0.0772], ["Cl", "1a", 0.4749, 0.6231, 0.4189], ["Cl", "1a", 0.4856, 0.5849, 0.7469], ["Cl", "1a", 0.5145, 0.4065, 0.2534], ["Cl", "1a", 0.5271, 0.3728, 0.9205], ["Cl", "1a", 0.5287, 0.3619, 0.5784], ["Cl", "1a", 0.5898, 0.9223, 0.7527], ["Cl", "1a", 0.6235, 0.8997, 0.4198], ["Cl", "1a", 0.6288, 0.8962, 0.0752], ["Cl", "1a", 0.7272, 0.221, 0.0964], ["Cl", "1a", 0.7404, 0.1844, 0.745], ["Cl", "1a", 0.7454, 0.2151, 0.4034], ["Cl", "1a", 0.7781, 0.9454, 0.5955], ["Cl", "1a", 0.7803, 0.9652, 0.9016], ["Cl", "1a", 0.8088, 0.9267, 0.2485], ["Cl", "1a", 0.8945, 0.4712, 0.0791], ["Cl", "1a", 0.901, 0.4681, 0.421], ["Cl", "1a", 0.9265, 0.2572, 0.2462], ["Cl", "1a", 0.9255, 0.4806, 0.748], ["Cl", "1a", 0.9531, 0.2639, 0.9028], ["Cl", "1a", 0.9596, 0.2557, 0.5934]], "relaxed_in": "r²SCAN+U+rVV10 (U = 3 eV on W)", "starting_structure": "a calculated one from the Materials Project"}, "ground_state": {"method": "r²SCAN+U+rVV10", "program": "dft", "energy_above_hull_meV_per_atom": 172, "magnetic_order": "ferrimagnetic"}, "notes_on_the_results": {"notes": ["By Löwdin's projections, Cl22's p orbital along the axis of Vzz holds 1.92 electrons, and the two across it 1.68 each on average; Cl26's p orbital along the axis of Vzz holds 1.92 electrons, and the two across it 1.67 each on average; Cl33's p orbital along the axis of Vzz holds 1.92 electrons, and the two across it 1.67 each on average. These counts move charge from anions to cations, so they compare only between sites with like neighbours, and to about 0.03 electron. In our tests such counts followed large changes of a gradient, but not always those of about 10%.", "We haven't compared a gradient at W1, W2, W3, W4, W5, W6, W7, W8, W9, W10, W11 and W12 with measurement, so the known error doesn't cover it.", "Where the asymmetry is near 1, Vzz's sign and axis say little.", "The remaining notes are on the crystal's structure and ground state.", "The crystal's relaxation began in space group P6_3/m with 52 atoms in the primitive cell, and didn't keep that symmetry.", "The lowest calculated mixture of competing phases rests on the fitted energy of W, with which that metal's compounds are usually off by 0.1 eV for each of its atoms, and seldom by over 0.3. Alloys and other metal-rich compounds of W are left out in r²SCAN+U+rVV10, and one of them might lower the mixture.", "The electrons with a U may settle in several states, and this is the lowest that a search found in this cell.", "A U works against bonds between atoms of Mo or W, and favours moments in their place. In this crystal, atoms of Mo or W have moments, and their polyhedra share edges or faces. Not all such neighbours really bond. But if these do, their moments, their couplings and the gap may be false, and a form with shorter bonds may be more stable.", "The gap in r²SCAN+U+rVV10 may be too narrow, but a U on Mo or W can also open a gap in a crystal that is really a metal."]}, "run_times": {"this_property": ["r²SCAN+U+rVV10 single point with electric field gradients (52 atoms, 32 k-points, spin-polarised): 6.5 min on 16 vCPUs (AMD EPYC).", "r²SCAN+U+rVV10 single point (52 atoms, 32 k-points, spin-polarised): 9.0 min on 16 vCPUs (AMD EPYC).", "Together these used 4.1 vCPU-hours."]}}